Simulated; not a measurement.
{"formula": "Mo2BC", "space_group": "Cmcm", "property": "relaxed structure and ground state", "method": {"name": "r²SCAN+D4", "program": "dft", "in_general": "The crystal is relaxed with density functional theory in a plane-wave PAW code, using r²SCAN+D4, with spin. That is r²SCAN, a meta-GGA functional, with the D4 correction for dispersion forces. DFT starts from a learned potential's guess (PET-MAD or PET-OMat) where that lies near the starting structure, and from the starting structure too where the guess goes far. A few collinear magnetic orders are tried wherever a moment survives, and the relaxation keeps the starting symmetry unless such an order lowers it. All this is at 0 K, for perfectly ordered crystals, without zero-point energy, spin–orbit coupling or a Hubbard U. D4 adds an attraction between pairs of atoms, whose strength goes by their elements, their numbers of neighbours and their estimated charges, and a term for triples. For many elements the pairs' strength can change abruptly with the number of neighbours, which put steps of up to 40 meV per atom in the energies of their measured crystals as we scaled the cells. Such steps turned up with Be, Na, Mg, K, Ca, Cr, Mn, Fe, Co, Ni, Rb, Sr, Tc, Ru, Pd, In, Sn, Cs, Ba, Eu, Re, Os, Tl and Pb, though seldom with some of them. Smaller ones, of up to about 7 meV per atom, also turned up with some of the other elements, most often Mo and W."}, "values": {"volume_Å3_per_atom": 10.25, "density_g_per_cm3": 8.7, "formation_energy_eV_per_atom": -0.318, "band_gap_eV": 0.0, "magnetic_order": "none"}, "structure": {"cell": {"a": 3.09, "b": 17.354, "c": 3.058}, "sites": [["Mo", "4c", 0, 0.0717, 0.25], ["Mo", "4c", 0, 0.3154, 0.25], ["B", "4c", 0, 0.4715, 0.25], ["C", "4c", 0, 0.1914, 0.25]], "relaxed_in": "r²SCAN+D4", "starting_structure": "a calculated one from the Materials Project", "before_relaxation": {"space_group": "Cmcm", "cell": {"a": 3.115, "b": 17.541, "c": 3.077}, "sites": [["Mo", "4c", 0, 0.0719, 0.25], ["Mo", "4c", 0, 0.3145, 0.25], ["B", "4c", 0, 0.4721, 0.25], ["C", "4c", 0, 0.1912, 0.25]]}}, "notes_on_the_results": {"notes": ["Relaxed Mo₂BC: space group Cmcm, 8 atoms in the primitive cell, 10.25 Å³ per atom, 8.70 g/cm³", "Neighbours: Mo1 has 1 C at 2.08 Å, 6 B (4 at 2.30 and 2 at 2.33 Å) and 10 Mo at 2.92 to 3.09 Å. Mo2 has 5 C (1 at 2.15 and 4 at 2.18 Å), 1 B at 2.71 Å and 12 Mo at 2.93 to 3.14 Å [MoC₅B octahedron, uneven bonds, angles 87 to 93°]. B has 2 B at 1.82 Å (114° apart) and 7 Mo (4 at 2.30, 2 at 2.33 and 1 at 2.71 Å). C has 6 Mo (1 at 2.08, 1 at 2.15 and 4 at 2.18 Å).", "Formation energy: −0.318 eV per atom, from bcc Mo (space group Im-3m), α-rhombohedral B (space group R-3m) and graphite (space group P6_3/mmc).", "Magnetism: no moments. No lower state came from starting with parallel or opposed spins.", "Band gap (r²SCAN+D4): none, so it is a metal. The density of states at the Fermi level, averaged over about 0.1 eV, is 0.36 per eV per atom."]}, "run_times": {"this_calculation": ["r²SCAN+D4 single point, 9 runs (8 atoms): from 6 s (384 k-points, light settings) to 22 s (384 k-points, spin-polarised, light settings) on 4 vCPUs (AMD EPYC), summing to 1.7 min.", "r²SCAN+D4 single point, 4 runs (16 atoms, spin-polarised, light settings): from 6 s (192 k-points) to 12 s (240 k-points) on 16 vCPUs, summing to 32 s.", "r²SCAN+D4 relaxation, 2 runs (8 atoms): 5 s (560 k-points, 6 steps) and 6 s (1,056 k-points, 4 steps) on 16 vCPUs (AMD EPYC).", "r²SCAN+D4 single point with band energies (8 atoms, 640 k-points, bands at 456 k-points): 5 s on 16 vCPUs (AMD EPYC).", "Together these used 20 vCPU-minutes."]}}